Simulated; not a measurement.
{"formula": "La3CuSnS7", "space_group": "P6_3", "property": "electric field gradients and quadrupole couplings", "method": {"name": "r²SCAN", "program": "dft", "known_error": "In our tests on 74 crystals, 83 quadrupole couplings of various elements lay typically 10% from the measured ones, and within 25% four times in five, though small ones can be far off."}, "notes": ["The gradients are for atoms at rest. Vzz is the tensor's principal value of largest size. A coupling is the size of eQVzz/h, for the isotope's tabulated quadrupole moment Q (Stone, IAEA, INDC(NDS)-0833, 2021). A site's number counts its element's sites in the structure's order.", "Spin–orbit coupling is left out, which can move the gradients at and beside Sn. In our tests it moved some heavy elements' by next to nothing, and Bi's in Bi₂Se₃ by over half.", "The remaining notes are on the crystal's structure and ground state.", "r²SCAN puts Cu's and Ag's filled d levels too high, so such a compound's gap is typically 0.6 to 1.1 eV too narrow, and can close."], "caution": "Some of these results are doubtful; see the notes after them.", "structure": {"cell": {"a": 10.334, "c": 6.137}, "sites": [["La", "6c", 0.1352, 0.3569, 0], ["Cu", "2a", 0, 0, 0.0492], ["Sn", "2b", "1/3", "2/3", 0.4246], ["S", "2b", "1/3", "2/3", 0.8091], ["S", "6c", 0.0917, 0.5743, 0.2602], ["S", "6c", 0.0962, 0.2489, 0.5345]], "relaxed_in": "r²SCAN", "starting_structure": "a calculated one from the Materials Project"}, "values": {"sites": {"La": {"Vzz_1e21_V_per_m2": 9.22, "asymmetry": 0.96, "isotope": "139La", "quadrupole_coupling_size_MHz": 45.9, "highest_NQR_line_MHz": 8.86}, "Cu": {"Vzz_1e21_V_per_m2": 7.92, "asymmetry": 0.0, "Vzz_axis": "along c", "isotope": "63Cu", "quadrupole_coupling_size_MHz": 42.1, "highest_NQR_line_MHz": 21.1}, "Sn": {"Vzz_1e21_V_per_m2": -3.29, "asymmetry": 0.0}, "S1": {"Vzz_1e21_V_per_m2": 13.1, "asymmetry": 0.0, "isotope": "33S", "quadrupole_coupling_size_MHz": 22.0, "highest_NQR_line_MHz": 11.0}, "S2": {"Vzz_1e21_V_per_m2": 12.6, "asymmetry": 0.09, "isotope": "33S", "quadrupole_coupling_size_MHz": 21.2, "highest_NQR_line_MHz": 10.6}, "S3": {"Vzz_1e21_V_per_m2": 3.63, "asymmetry": 0.8, "isotope": "33S", "quadrupole_coupling_size_MHz": 6.1, "highest_NQR_line_MHz": 3.36}}}, "ground_state": {"method": "r²SCAN", "program": "dft", "energy_above_hull_meV_per_atom": 0, "magnetic_order": "none"}, "notes_on_the_results": {"notes": ["By Löwdin's projections, Cu's d orbitals hold 9.74 electrons, and dxy + dx²−y² − (dxz + dyz)/2 − dz² is −0.11, with z along the axis of Vzz. These counts move charge from anions to cations, so they compare only between sites with like neighbours, and to about 0.03 electron. A positive imbalance makes Vzz more positive, but uneven p orbitals, which aren't counted, often outweigh it.", "Where the asymmetry is near 1, Vzz's sign and axis say little."]}, "run_times": {"this_property": ["r²SCAN single point with electric field gradients (24 atoms, 96 k-points): 17 s on 16 vCPUs (AMD EPYC).", "r²SCAN single point (24 atoms, 96 k-points): 22 s on 16 vCPUs (AMD EPYC).", "Together these used 10 vCPU-minutes."]}}